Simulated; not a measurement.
{"subject": "InAs with Sn on 6.25% of the As sites (1.1×10²¹ cm⁻³)", "series": ["Dopants on 6.25% of the As sites of InAs (1.1×10²¹ cm⁻³)", "Sn on As in InAs"], "host": {"name": "InAs", "space_group": "F-43m", "conventional_vectors_ang": {"a": [6.082, 0.0, 0.0], "b": [0.0, 6.082, 0.0], "c": [0.0, 0.0, 6.082]}, "about": "Its lattice was relaxed beforehand in our DFT code, with r²SCAN+rVV10.", "conduction_edge_at": "Γ", "valence_edge_at": "Γ"}, "cell": {"about": "One neutral dopant in a periodic cell with the undoped lattice, so the dopants form an ordered array, all of them substitutional, with no pairs, clusters or compensating defects. It doesn't show whether so much can be dissolved, or how much of it would be active in a real sample. In particular, one neutral dopant can't form a negative DX centre by taking another's electron.", "formula": "In16As15Sn", "nearest_dopants_apart_ang": 10.5, "vectors_ang": [[-6.082, 6.082, 6.082], [6.082, -6.082, 6.082], [6.082, 6.082, -6.082]]}, "structure": {"method": "r²SCAN in VASP 6.6.1 (our patched build), on a k-mesh of 3×3×3, through Γ, with our own optimiser. PBEsol first relaxed 6 starts with no symmetry in a cell of 64 atoms: the dopant on its site, with its neighbours moved out or in, with a bond broken in either of two ways, and shaken. r²SCAN then relaxed the lowest few there, each with the symmetry that it nearly had, and the best once more with no symmetry and a bond stretched. The lowest, and up to three others that might be lower at this concentration, were then relaxed in this cell. A form with less symmetry is taken only if it's lower by about 0.03 eV. In r²SCAN, a dopant whose valence differs from the replaced atom's began with a moment, and unless one is given lost it, or was lower without it. A hybrid's own relaxation, which wasn't run, might trap a carrier that this leaves free.", "site": "As site, beside 4 In", "point_group": "-43m", "keeps_the_site's_symmetry": true, "dopant's_move_ang": 0.0, "bonds_ang": ["In 2.729", "In 2.729", "In 2.729", "In 2.729"], "the_replaced_atom's_bonds_ang": ["In 2.634", "In 2.634", "In 2.634", "In 2.634"], "atoms_near_the_dopant_ang": ["Sn 0.000 0.000 0.000", "In -1.576 1.576 1.576", "In -1.576 -1.576 -1.576", "In 1.576 -1.576 1.576", "In 1.576 1.576 -1.576"]}, "lattice_strain": {"method": "r²SCAN in VASP 6.6.1 (our patched build): the doped cell's stress, less the undoped cell's and corrected for the plane waves' cutoff and the forces left on its atoms, over the host's stiffness. This is the strain that would free the cell, to first order, averaged over the dopant's orientations. It includes the free carriers' own effect. The bands below are at the undoped lattice, and the gap's further change is the undoped host's under this strain, in r²SCAN.", "known_error": "Against measured lattices, for 17 dopants in Si, Ge, diamond, GaAs, GaSb and two oxides, the median error in the strain over the dopants' density was 0.25 Å³, or 9%, with every sign right, which passed our check. In those oxides, Nb's in SrTiO₃ was 1% too large, and Sn's in In₂O₃ 37% too small. It has no layered host.", "mean_linear_strain_percent": 0.473, "linear_strain_over_the_dopants'_density_ang3": 4.26, "gap's_further_change_eV": -0.078}, "bands": {"method": "Each method is a self-consistent run in VASP 6.6.1 (our patched build) on the structure above, with a Gaussian smearing of 0.08 eV and no spin–orbit coupling. Our own script unfolds its orbitals by projecting them on the host's Bloch states. A doped cell's band edge is where most of the weight of the host's edge state has gone, so the dopant's own states may lie in the gap beyond it. Where the dopant splits degenerate states, an edge or valley is the mean of those that fold onto one k-point of the cell. Changes are from the same cell with no dopant, and an edge's own shift is against the mean potential at the cores of the host's atoms beyond the dopant's neighbours. A share on an atom is that of the weight within all the atoms' spheres. Carriers count as free where over half of their orbital (or 35%, if that gives a whole number of them) lies on the host's few states nearest the edge, or nearly all on its nearest dozen, and the edge itself holds some. Two filled orbitals that share one such state evenly count as one. The plane waves reach 330 eV, with the PAW files As_GW, In_d_GW and Sn_d. The undoped host's Fermi surface for that many carriers comes from fine k-meshes of its primitive cell, in the same method, at 0 K, and gives the rigid bands' values. The unfolded band's shift and slope at 4 pairs of k-points then give the values with the dopant, and those with the same carriers in a uniform background in its place. Those points lie away from the array's Bragg planes, on HSE06's surface for the nearest of 0.5, 1, 2 or 3 carriers in the cell. An ordered array also slows an orbital just by mixing in the host's states that it folds nearby, as a random alloy wouldn't. So the slope is divided by that which the same mixture of up to 14 of the nearest would have in the rigid bands. The Fermi level and the edges keep the array's repulsion between those states, except among nearly level ones, whose mean is taken. The optical mass is ne²/ε₀ωp², with ωp unscreened, so a measured plasma edge lies lower by about √ε∞. It has no enhancement by phonons. None of these functionals has the carriers' dynamical screening, which narrows a real doped crystal's gap, and only the hybrid has part of their exchange. The absorption edge is the lowest vertical transition that the carriers don't block, whether or not it's allowed, with no excitons or band tails. The band that holds no carriers is taken to shift as its edge does. The array folds host states near the valence edge onto each other, and the dopant's self-consistent potential mixes them. The scattering potential is the root-mean-square matrix element between those that first become nearly level, about 0.26 eV from the edge and 0.73 Å⁻¹ apart, times the cell's volume. Where a second band is nearly level at the same wavevector, the mean includes the element with it too, which may be zero by symmetry. In the Born approximation the rate of scattering between them goes as its square. It isn't a mobility, and says nothing of scattering between other states. It's left out where the dopant mixes them strongly with further levels. Levels are from the doped cell's valence edge, and their ranges are over the k-points that were run. The dopant's own are the states with over a quarter of their weight on it, within the energies that were looked at.", "known_error": "The masses missed our check against measured plasma energies: for 10 pairs of host and dopant, HSE06's median error was 32%, and the meta-GGAs' 19 to 34%. In HSE06, Mo in In₂O₃ got no mass, and counts as a miss. P in Ge was within 1%, Sn in In₂O₃ about 10% too light, C in GaAs 45% too heavy, and Nb in SrTiO₃ 65% too light. Two labs' masses for Al in ZnO themselves differ by a factor of 1.8. The rise of the absorption edge, or of the Fermi level over the valence edge, missed our check: for 10 donors in oxides and GaN, HSE06's was always above the measured one, by a median of 0.24 eV, or 82%, and the meta-GGAs' by 0.23 to 0.29 eV. It had the right order in 39 of the 41 pairs of one lab's samples that differ by over 0.05 eV. The gap's narrowing by carriers missed our check: for Si in β-Ga₂O₃ and Zn in GaAs, HSE06 gave only about 12% of that inferred from measurements, and the meta-GGAs about 5%. In our tests on F in ZnO and Al in Si, a cutoff of 620 eV with finer grids moved the meta-GGAs' change of gap, Fermi level and mass by at most 1%. For Al in 54 atoms of Si, a finer k-mesh moved HSE06's by 3%, 1% and under 1%. The array's shape matters. For 147 dopants in two shapes of cell, scaled to one concentration, r²SCAN's change of gap differed by a median of 0.012 eV (28% of it), and for one in ten by over 0.04 eV, or more than its own size. Between two shapes of cell, for 120 donors and acceptors in r²SCAN, the dopant's effect on the Fermi level differed by a median of 0.006 eV (2% of its depth), and for one in ten by over 0.04 eV (9%). Its effect on the mass differed by under 4% of the mass for nine in ten. ", "HSE06, a screened hybrid": {"k_mesh": "2×2×2, shifted off Γ", "spin": "It was run without spin.", "outcome": "Each dopant gives 1 free hole to the host's valence band, or 1.1×10²¹ cm⁻³.", "undoped_gap_eV": 0.377, "gap_change_eV": -0.122, "conduction_edge": {"shift_eV": 0.195, "weight_kept_percent": 95, "on_the_dopant_percent": 2.8}, "valence_edge": {"shift_eV": 0.318, "weight_kept_percent": 81, "on_the_dopant_percent": 15.0, "split_between": [{"shift_eV": -0.617, "weight_percent": 17}, {"shift_eV": 0.318, "weight_percent": 81}]}, "free_holes": {"with_the_dopant": {"fermi_level_below_the_valence_edge_eV": 0.236, "fermi_level_below_the_conduction_edge_eV": 0.491, "absorption_edge's_rise_eV": 0.378, "optical_mass_in_electron_masses": 0.452, "unscreened_plasma_energy_eV": 1.84}, "undoped_in_a_uniform_background": {"gap_change_eV": -0.011, "fermi_level_below_the_valence_edge_eV": 0.299, "absorption_edge's_rise_eV": 0.553, "optical_mass_in_electron_masses": 0.472, "unscreened_plasma_energy_eV": 1.8}, "undoped_with_rigid_bands": {"fermi_level_below_the_valence_edge_eV": 0.295, "absorption_edge's_rise_eV": 0.56, "optical_mass_in_electron_masses": 0.471, "unscreened_plasma_energy_eV": 1.8, "states_at_the_fermi_level_per_eV_cm3": 6e+21}}, "band_at_the_fermi_surface": {"slope_over_the_undoped_band's": 1.04, "at_each_pair_of_k_points": [0.99, 1.07, 1.04, 1.04], "with_only_the_seven_nearest_put_down_to_the_array": 1.01, "with_the_array's_own_slowing": 0.85, "weight_kept_percent": 60, "on_the_dopant_percent": 18.0, "mostly_in_its_shell": "p", "on_the_replaced_atom_when_undoped_percent": 4.5}, "scattering_potential_for_holes_eV_ang3": 200.0, "notes": ["The mass with the dopant is rough, and may change much with the cell, since the band keeps only 60% of its weight at the sampled k-points."]}, "r²SCAN, a meta-GGA": {"k_mesh": "6×6×6, shifted off Γ", "spin": "It was started with a moment, and lost it.", "outcome": "Each dopant gives 1 free hole to the host's valence band, or 1.1×10²¹ cm⁻³.", "gap_change_eV": -0.097, "conduction_edge": {"shift_eV": 0.201, "weight_kept_percent": 95, "on_the_dopant_percent": 2.4}, "valence_edge": {"shift_eV": 0.298, "weight_kept_percent": 80, "on_the_dopant_percent": 15.0, "split_between": [{"shift_eV": -0.572, "weight_percent": 18}, {"shift_eV": 0.298, "weight_percent": 80}]}, "free_holes": {"with_the_dopant": {"fermi_level_below_the_valence_edge_eV": 0.226, "fermi_level_below_the_conduction_edge_eV": 0.257, "absorption_edge's_rise_eV": 0.391, "optical_mass_in_electron_masses": 0.477, "unscreened_plasma_energy_eV": 1.79}, "undoped_in_a_uniform_background": {"gap_change_eV": 0.021, "fermi_level_below_the_valence_edge_eV": 0.28, "absorption_edge's_rise_eV": 0.563, "optical_mass_in_electron_masses": 0.497, "unscreened_plasma_energy_eV": 1.76}, "undoped_with_rigid_bands": {"fermi_level_below_the_valence_edge_eV": 0.282, "absorption_edge's_rise_eV": 0.545, "optical_mass_in_electron_masses": 0.492, "unscreened_plasma_energy_eV": 1.77, "states_at_the_fermi_level_per_eV_cm3": 6.3e+21}, "rigid_bands'_change_with_spin_orbit_coupling": {"fermi_level's_depth_eV": 0.102, "optical_mass_percent": 21}}, "band_at_the_fermi_surface": {"slope_over_the_undoped_band's": 1.03, "at_each_pair_of_k_points": [0.98, 1.06, 1.03, 1.03], "with_only_the_seven_nearest_put_down_to_the_array": 1.0, "with_the_array's_own_slowing": 0.84, "weight_kept_percent": 59, "on_the_dopant_percent": 18.0, "mostly_in_its_shell": "p", "on_the_replaced_atom_when_undoped_percent": 4.6}, "scattering_potential_for_holes_eV_ang3": 190.0, "notes": ["The mass with the dopant is rough, and may change much with the cell, since the band keeps only 59% of its weight at the sampled k-points."]}, "TASK, a meta-GGA made for band gaps": {"k_mesh": "6×6×6, shifted off Γ", "spin": "It was started with a moment, and lost it.", "outcome": "Each dopant gives 1 free hole to the host's valence band, or 1.1×10²¹ cm⁻³.", "gap_change_eV": -0.14, "conduction_edge": {"shift_eV": 0.197, "weight_kept_percent": 95, "on_the_dopant_percent": 2.5}, "valence_edge": {"shift_eV": 0.337, "weight_kept_percent": 79, "on_the_dopant_percent": 16.0, "split_between": [{"shift_eV": -0.589, "weight_percent": 19}, {"shift_eV": 0.338, "weight_percent": 79}]}, "free_holes": {"with_the_dopant": {"fermi_level_below_the_valence_edge_eV": 0.225, "fermi_level_below_the_conduction_edge_eV": 0.738, "absorption_edge's_rise_eV": 0.335, "optical_mass_in_electron_masses": 0.464, "unscreened_plasma_energy_eV": 1.82}, "undoped_in_a_uniform_background": {"gap_change_eV": 0.024, "fermi_level_below_the_valence_edge_eV": 0.29, "absorption_edge's_rise_eV": 0.563, "optical_mass_in_electron_masses": 0.483, "unscreened_plasma_energy_eV": 1.78}, "undoped_with_rigid_bands": {"fermi_level_below_the_valence_edge_eV": 0.292, "absorption_edge's_rise_eV": 0.542, "optical_mass_in_electron_masses": 0.478, "unscreened_plasma_energy_eV": 1.79, "states_at_the_fermi_level_per_eV_cm3": 6.1e+21}}, "band_at_the_fermi_surface": {"slope_over_the_undoped_band's": 1.03, "at_each_pair_of_k_points": [0.98, 1.06, 1.03, 1.03], "with_only_the_seven_nearest_put_down_to_the_array": 1.0, "with_the_array's_own_slowing": 0.83, "weight_kept_percent": 57, "on_the_dopant_percent": 19.0, "mostly_in_its_shell": "p", "on_the_replaced_atom_when_undoped_percent": 4.6}, "scattering_potential_for_holes_eV_ang3": 210.0, "dopant's_own_levels": [{"shell": "p", "lies": "in the valence band", "mean_eV": -0.69, "range_eV": [-0.84, -0.58], "filled_percent": 100, "on_the_dopant_percent": 28}], "energies_looked_at_eV": [-1.4, 4.0], "notes": ["The mass with the dopant is rough, and may change much with the cell, since the band keeps only 57% of its weight at the sampled k-points."]}, "LAK, a meta-GGA made for gaps and bonding": {"k_mesh": "6×6×6, shifted off Γ", "spin": "It was started with a moment, and lost it.", "outcome": "Each dopant gives 1 free hole to the host's valence band, or 1.1×10²¹ cm⁻³.", "gap_change_eV": -0.143, "conduction_edge": {"shift_eV": 0.191, "weight_kept_percent": 95, "on_the_dopant_percent": 2.4}, "valence_edge": {"shift_eV": 0.335, "weight_kept_percent": 77, "on_the_dopant_percent": 17.0, "split_between": [{"shift_eV": -0.535, "weight_percent": 21}, {"shift_eV": 0.335, "weight_percent": 77}]}, "free_holes": {"with_the_dopant": {"fermi_level_below_the_valence_edge_eV": 0.225, "fermi_level_below_the_conduction_edge_eV": 0.671, "absorption_edge's_rise_eV": 0.32, "optical_mass_in_electron_masses": 0.491, "unscreened_plasma_energy_eV": 1.77}, "undoped_in_a_uniform_background": {"gap_change_eV": 0.009, "fermi_level_below_the_valence_edge_eV": 0.271, "absorption_edge's_rise_eV": 0.519, "optical_mass_in_electron_masses": 0.514, "unscreened_plasma_energy_eV": 1.73}, "undoped_with_rigid_bands": {"fermi_level_below_the_valence_edge_eV": 0.273, "absorption_edge's_rise_eV": 0.511, "optical_mass_in_electron_masses": 0.509, "unscreened_plasma_energy_eV": 1.73, "states_at_the_fermi_level_per_eV_cm3": 6.5e+21}}, "band_at_the_fermi_surface": {"slope_over_the_undoped_band's": 1.04, "at_each_pair_of_k_points": [1.06, 1.03, 1.03], "with_only_the_seven_nearest_put_down_to_the_array": 0.99, "with_the_array's_own_slowing": 0.86, "weight_kept_percent": 59, "on_the_dopant_percent": 20.0, "mostly_in_its_shell": "p", "on_the_replaced_atom_when_undoped_percent": 4.5}, "scattering_potential_for_holes_eV_ang3": 200.0, "dopant's_own_levels": [{"shell": "p", "lies": "in the valence band", "mean_eV": -0.63, "range_eV": [-0.77, -0.53], "filled_percent": 100, "on_the_dopant_percent": 29}], "energies_looked_at_eV": [-1.4, 3.6], "notes": ["At some of the sampled k-points the unfolded band isn't well defined, and the values rest on the others.", "The mass with the dopant is rough, and may change much with the cell, since the band keeps only 59% of its weight at the sampled k-points."]}}, "run_times": ["PBEsol relaxation of a doped cell in VASP, 6 runs (64 atoms): 276 to 466 s each on 8 vCPUs (AMD EPYC, Intel Xeon).", "r²SCAN relaxation of a doped cell in VASP, 2 runs (64 atoms): 428 to 4,691 s each on 32 vCPUs (AMD EPYC).", "r²SCAN relaxation of a doped cell in VASP (32 atoms): 576 s on 8 vCPUs (AMD EPYC).", "r²SCAN bands of the doped cell in VASP (32 atoms): 742 s on 16 vCPUs (AMD EPYC).", "r²SCAN relaxation of a doped cell in VASP (32 atoms): 245 s on 16 vCPUs (AMD EPYC).", "r²SCAN stress of the doped cell in VASP (32 atoms): 1,747 s on 16 vCPUs (AMD EPYC).", "r²SCAN stress of the undoped cell in VASP (32 atoms): 982 s on 16 vCPUs (AMD EPYC).", "r²SCAN bands of the doped cell in VASP (32 atoms): 715 s on 32 vCPUs (AMD EPYC).", "r²SCAN bands of the undoped cell in VASP (32 atoms): 598 s on 16 vCPUs (AMD EPYC).", "r²SCAN bands of the undoped cell with carriers in a uniform background in VASP (32 atoms): 562 s on 16 vCPUs (AMD EPYC).", "TASK bands of the doped cell in VASP (32 atoms): 744 s on 32 vCPUs (Intel Xeon).", "TASK bands of the undoped cell in VASP (32 atoms): 572 s on 16 vCPUs (AMD EPYC).", "TASK bands of the undoped cell with carriers in a uniform background in VASP (32 atoms): 587 s on 16 vCPUs (AMD EPYC).", "LAK bands of the doped cell in VASP (32 atoms): 1,077 s on 32 vCPUs (Intel Xeon).", "LAK bands of the undoped cell in VASP (32 atoms): 793 s on 16 vCPUs (AMD EPYC).", "LAK bands of the undoped cell with carriers in a uniform background in VASP (32 atoms): 782 s on 16 vCPUs (AMD EPYC).", "HSE06 bands of the doped cell in VASP (32 atoms): 1,792 s on 32 vCPUs (AMD EPYC).", "HSE06 bands of the undoped cell in VASP (32 atoms): 1,558 s on 32 vCPUs (AMD EPYC).", "HSE06 bands of the undoped cell with carriers in a uniform background in VASP (32 atoms): 1,735 s on 32 vCPUs (AMD EPYC)."]}